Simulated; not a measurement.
{"formula": "Ti2RuIn", "space_group": "P4/mmm", "property": "Mössbauer parameters", "of": {"nucleus": "99Ru"}, "method": {"name": "r²SCAN", "program": "dft", "known_error": "In our tests its isomer shifts missed 11 measured ones by 0.06 mm/s on average, of a range of 1.9."}, "notes": ["The parameters are for atoms at rest. Velocities are for the γ ray of 89.4 keV. The coupling is eQVzz, for the excited level's tabulated quadrupole moment Q of +231 mb (Stone, IAEA, INDC(NDS)-0833, 2021).", "The isomer shift is against Ru metal, from the density at the nucleus by a straight line that is fitted to the measured shifts of 11 sites. Four of those are complex ions, which we calculated in salts of our own choice. We haven't compared this nucleus's calculated couplings with measured ones.", "Spin–orbit coupling is left out, which can move the gradients at and beside In. In our tests it moved some heavy elements' by next to nothing, and Bi's in Bi₂Se₃ by over half."], "structure": {"cell": {"a": 3.029, "c": 7.368}, "sites": [["Ti", "2g", 0, 0, 0.208], ["Ru", "1c", 0.5, 0.5, 0], ["In", "1d", 0.5, 0.5, 0.5]], "relaxed_in": "r²SCAN", "starting_structure": "a calculated one from the Alexandria database"}, "values": {"sites": {"Ru": {"isomer_shift_mm_per_s": 0.14, "quadrupole_coupling_mm_per_s": 0.51, "Vzz_1e21_V_per_m2": 6.55, "asymmetry": 0, "Vzz_axis": "along c"}}}, "ground_state": {"method": "r²SCAN", "program": "dft", "energy_above_hull_meV_per_atom": 109, "magnetic_order": "none"}, "notes_on_the_results": {"notes": ["By Löwdin's projections, Ru's d orbitals hold 7.40 electrons, and dxy + dx²−y² − (dxz + dyz)/2 − dz² is −0.09, with z along the axis of Vzz. These counts move charge from anions to cations, so they compare only between sites with like neighbours, and to about 0.03 electron. A positive imbalance makes Vzz more positive, but uneven p orbitals, which aren't counted, often outweigh it."]}, "run_times": {"this_property": ["r²SCAN single point with electric field gradients (4 atoms, 14,580 k-points): 20 s on 16 vCPUs (Intel Xeon).", "r²SCAN single point with electric field gradients (4 atoms, 5,776 k-points): 26 s on 4 vCPUs (Intel Xeon).", "r²SCAN single point (4 atoms, 3,072 k-points): 24 s on 4 vCPUs (Intel Xeon).", "Together these used 8.7 vCPU-minutes."]}}